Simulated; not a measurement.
{"formula": "RhPd3As2", "space_group": "Ibam", "property": "relaxed structure and formation energy", "method": {"name": "r²SCAN", "program": "dft", "known_error": "On compounds other than oxides and halides in our tests, it missed measured formation enthalpies by 0.06 eV per atom and volumes by 1.6% on average. Its competing phases and elements may have used any of our builds. Put on one zero, their energies agreed within 0.13 meV per atom in nine of ten, but about one magnetic run in fifty ended in another state."}, "notes": ["A learned potential took the relaxation's first steps, and DFT finished it. No distortion of lower symmetry was looked for, except any that an order of spins or orbitals brings, so the crystal may be unstable against one.", "The hull is built from a list of measured and predicted phases of these elements, in the same method. Most of those were relaxed by a learned potential and then loosely by DFT, which in a few left the potential's cell as it was.", "In our tests the cohesive energies of 22 transition metals missed by 0.4 eV per atom on average, and a compound carries its elements' errors in proportion.", "The states at the Fermi level are averaged over about 0.1 eV.", "A label such as Pd1 counts that element's sites, in the structure's order.", "The formation energy is relative to fcc Rh, fcc Pd (ferromagnetic in r²SCAN, unlike the real metal; the moments lower that metal by about 10 meV per Pd atom) and black As (not its usual form).", "Our list of phases has no other structure of this formula, so none was compared."], "structure": {"cell": {"a": 5.546, "b": 12.351, "c": 5.551}, "sites": [["Rh", "4a", 0, 0, 0.25], ["Pd", "4b", 0.5, 0, 0.25], ["Pd", "8j", 0.2431, 0.1815, 0], ["As", "8j", 0.2331, 0.8753, 0]], "relaxed_in": "r²SCAN", "before_relaxation": {"source": "a calculated one from the Alexandria database", "space_group": "Ibam", "cell": {"a": 5.58, "b": 12.513, "c": 5.574}, "sites": [["Rh", "4a", 0, 0, 0.25], ["Pd", "4b", 0.5, 0, 0.25], ["Pd", "8j", 0.2444, 0.1813, 0], ["As", "8j", 0.2343, 0.8746, 0]]}}, "values": {"formation_energy_eV_per_atom": -0.394, "energy_above_hull_meV_per_atom": 46, "cohesive_energy_eV_per_atom": 4.31, "band_gap_eV": 0.0, "states_at_fermi_level_per_eV_per_atom": 0.41, "unenhanced_sommerfeld_coefficient_mJ_per_K2_per_mol_of_atoms": 0.96, "density_g_per_cm3": 9.99, "volume_Å3_per_atom": 15.84, "magnetic_order": "none", "dimensions_of_bonding": 3, "is_polar": false, "nearest_neighbours_Å": {"Pd–As": 2.4, "Rh–As": 2.44}, "neighbours": {"Rh": "4 As at 2.44 Å, 6 Pd (2 at 2.77 and 4 at 2.96 Å) and 2 Rh at 2.78 Å [RhAs₄ tetrahedron, angles 102 to 116°]", "Pd1": "4 As at 2.55 Å, 2 Rh at 2.77 Å and 6 Pd (2 at 2.78 and 4 at 3.00 Å) [PdAs₄ tetrahedron, angles 106 to 114°]", "Pd2": "5 As (1 at 2.40 and 4 at 2.73 to 2.99 Å), 2 Rh at 2.96 Å and 2 Pd at 3.00 Å", "As": "7 Pd at 2.40 to 2.99 Å and 2 Rh at 2.44 Å"}, "lowest_mixture_of_other_formulas": [{"formula": "Pd5As2", "space_group": "P6_3", "share_of_atoms": 0.5, "formation_energy_eV_per_atom": -0.376, "structure_is_by_analogy": true}, {"formula": "RhPdAs", "space_group": "P4/nmm", "share_of_atoms": 0.429, "formation_energy_eV_per_atom": -0.492, "structure_is_from": "OQMD"}, {"formula": "RhAs2", "space_group": "P2_1/c", "share_of_atoms": 0.071, "formation_energy_eV_per_atom": -0.568, "structure_is_from": "the Materials Project"}], "energy_above_that_mixture_meV_per_atom": 46}, "notes_on_the_results": {"notes": ["Through its 4 As, Rh shares edges with 2 Rh and 6 Pd, and corners with 16 Pd. Through its 4 As, Pd1 shares edges with 2 Rh and 6 Pd, and corners with 4 Rh and 12 Pd (Pd–As–Pd 125 to 136°). Through its 5 As, Pd2 shares edges with 2 Rh and 10 Pd, and corners with 6 Rh and 10 Pd (Pd–As–Pd 125 to 152°).", "No lower state came from starting with parallel or opposed spins."]}, "run_times": {"relaxation_and_ground_state": ["The learned potential PET-MAD, first guess at the structure, which DFT may not use (12 atoms): 8 s on 4 vCPUs (Intel Xeon).", "r²SCAN single point, 8 runs (12 atoms): from 14 s (200 k-points, light settings) to 63 s (200 k-points, spin-polarised, light settings) on 4 vCPUs (Intel Xeon), summing to 4.2 min.", "r²SCAN single point, 5 runs: from 13 s (12 atoms, 480 k-points) to 74 s (24 atoms, 120 k-points, spin-polarised, light settings) on 16 vCPUs (Intel Xeon), summing to 3.1 min.", "r²SCAN relaxation, 2 runs (12 atoms): 16 s (200 k-points, 6 steps) and 20 s (480 k-points, 4 steps) on 16 vCPUs (Intel Xeon).", "r²SCAN single point with band energies (12 atoms, 245 k-points, bands at 195 k-points): 21 s on 16 vCPUs (Intel Xeon).", "Together these used 83 vCPU-minutes."]}}